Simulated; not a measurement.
{"formula": "ThOs2Si2", "space_group": "I4/mmm", "property": "Raman spectrum", "method": {"name": "harmonic modes at Γ, from force constants by perturbation theory in r²SCAN", "program": "The DFT code, with our own scripts for the modes and their symmetries", "known_error": "In our tests on 8 metals, half of 23 measured Raman lines were met within 2.1%, but three were 13 to 15% off."}, "notes": ["Only a few kinds of bond are examined in naming a mode's motion, so it may also stretch others.", "The lines' areas aren't calculated.", "The k-points can move a metal's low modes far: in our tests a denser mesh raised one by half in one metal, and made a large imaginary one real in another.", "The vibrations are calculated without spin–orbit coupling, which can shift them with such heavy atoms."], "caution": "Some of these results are doubtful; see the notes after them.", "values": {"lines_allowed_by_symmetry": 4, "strongest_line_cm-1": null, "strongest_line_percent_of_area": null, "strongest_line_efficiency_1e-9_per_cm_per_sr": null, "total_efficiency_1e-9_per_cm_per_sr": null, "lines": [{"frequency_cm-1": 127, "symmetry": "B1g", "kinetic_energy_and_motion": "Os 100%"}, {"frequency_cm-1": 162, "symmetry": "Eg", "kinetic_energy_and_motion": "Os 92%"}, {"frequency_cm-1": 395, "symmetry": "Eg", "kinetic_energy_and_motion": "Si 92%; stretches Os–Si"}, {"frequency_cm-1": 397, "symmetry": "A1g", "kinetic_energy_and_motion": "Si 100%"}], "optical_modes_by_where_symmetry_allows_them": {"Raman": "A1g + B1g + 2Eg", "infrared": "2A2u + 2Eu"}}, "structure": {"cell": {"a": 4.224, "c": 9.762}, "sites": [["Th", "2a", 0, 0, 0], ["Os", "4d", 0, 0.5, 0.25], ["Si", "4e", 0, 0, 0.3677]], "relaxed_in": "r²SCAN", "starting_structure": "a calculated one from the Materials Project"}, "ground_state": {"method": "r²SCAN", "program": "dft", "energy_above_hull_meV_per_atom": 0, "magnetic_order": "none"}, "notes_on_the_results": {"notes": ["In r²SCAN the crystal has no gap, so any laser would be in resonance.", "A separate calculation of its harmonic spectrum, by frozen waves, found no imaginary mode at its own wavevectors."]}, "run_times": {"this_property": ["r²SCAN DFPT Γ-point phonons with their ground state (5 atoms, 1,125 k-points): 1.7 min on 16 vCPUs (Intel Xeon)."]}}